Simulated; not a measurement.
{"formula": "C4H6O2S4", "space_group": "P-1", "property": "refractive index and optical absorption", "method": {"name": "r²SCAN+rVV10 by independent particles, moved to HSE06's gap, without excitons, local fields, phonons or spin–orbit coupling", "program": "dft", "known_error": "In our tests on three crystals of molecules or rare-gas atoms the refractive index was 6 to 9% too high, partly because their relaxed cells are denser than the measured ones."}, "notes": ["Local fields, which are strong in a molecule or a molecular ion, would lower the index most along its bonds, and can halve the birefringence, though they hardly changed a carbonate's.", "The onsets rest on HSE06's gap, which is too narrow in such crystals, and leave out excitons, which lower a real edge and so take back much of that error, or reverse it. In our two tests, that gap lay 0.3 and 0.4 eV above the measured edge of absorption.", "Coordinates of k are in the reciprocal axes of the conventional cell.", "The remaining notes are on the crystal's structure and ground state.", "In a crystal of molecules, the gap in r²SCAN+rVV10 was typically 35 to 45% narrower than by G₀W₀ in our tests."], "structure": {"cell": {"a": 5.252, "b": 8.639, "c": 9.753, "alpha": 110.97, "beta": 92.48, "gamma": 100.9}, "sites": [["C", "2i", 0.0253, 0.1742, 0.2562], ["C", "2i", 0.2258, 0.5911, 0.7654], ["C", "2i", 0.3559, 0.7237, 0.4321], ["C", "2i", 0.4402, 0.2621, 0.8114], ["H", "2i", 0.0645, 0.5346, 0.8112], ["H", "2i", 0.1956, 0.5389, 0.6449], ["H", "2i", 0.1826, 0.7578, 0.3961], ["H", "2i", 0.338, 0.5867, 0.3858], ["H", "2i", 0.4089, 0.5705, 0.8047], ["H", "2i", 0.3872, 0.7701, 0.5524], ["O", "2i", 0.186, 0.2952, 0.3397], ["O", "2i", 0.3607, 0.6362, 0.1238], ["S", "2i", 0.0958, 0.9684, 0.2219], ["S", "2i", 0.2042, 0.2043, 0.9235], ["S", "2i", 0.2648, 0.8188, 0.8344], ["S", "2i", 0.357, 0.1697, 0.6191]], "relaxed_in": "r²SCAN+rVV10", "starting_structure": "a measured one from the Crystallography Open Database"}, "values": {"refractive_index_at_long_wavelengths": 1.9, "electronic_permittivity": 3.6, "refractive_index_at_589_nm": 1.94, "refractive_index_at_589_nm_by_polarisation": {"at 38° from a": 1.86, "at 19° from c": 1.89, "at 52° from a": 2.08}, "birefringence_at_long_wavelengths": 0.21, "birefringence_at_589_nm": 0.225, "abbe_number": 26, "onset_of_direct_absorption_at_1_per_μm_eV": 4.75, "onset_above_band_gap_eV": 0.16, "onset_of_direct_absorption_at_10_per_μm_eV": 4.88, "direct_absorption_at_589_nm_per_μm": 0, "efficiency_of_an_ideal_solar_cell_0.5_μm_thick_by_direct_absorption_percent": 0.0}, "ground_state": {"method": "r²SCAN+rVV10", "program": "dft", "energy_above_hull_meV_per_atom": 158, "magnetic_order": "none"}, "notes_on_the_results": {"notes": ["Every transition is moved up by 0.94 eV, which makes the least direct gap 4.66 eV, as in HSE06. The band gap in HSE06 is 4.60 eV, and without phonons nothing is absorbed between the two.", "The transition across r²SCAN+rVV10's least direct gap, at a point near k = (0.46, 0.13, 0.14), is weak: its Kane energy 2|p|²/m is 0.03 eV, as a mean over polarisations. The first transition at that point whose mean Kane energy is 1 eV or more lies 0.51 eV higher.", "Some polarisation reaches 1 per μm at 4.70 eV, and at 4.85 eV all of them do, a spread of 0.15 eV. The first polarisation lies at 35° from b and the last at 54° from a, 84° apart.", "Up to 12 eV, the mean ε₂, smoothed by 0.1 eV, has peaks of 4.3 at 5.5 eV, 4.1 at 7.0 eV, 3.1 at 8.2 eV and 5.6 at 9.5 eV."]}, "run_times": {"this_property": ["HSE06 single point with band energies (32 atoms, 12 k-points, bands at 6 k-points): 10 s on 16 vCPUs (AMD EPYC).", "r²SCAN+rVV10 single point with independent-particle optics (32 atoms, 48 k-points, 148 bands, k·p interpolation between the k-points): 22 s on 16 vCPUs (AMD EPYC).", "r²SCAN+rVV10 single point with independent-particle optics (32 atoms, 48 k-points, 1 k-point for the optics, 53 empty bands): 24 s on 16 vCPUs (Intel Xeon).", "Together these used 15 vCPU-minutes."]}}